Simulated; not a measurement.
{"formula": "NbSe2", "space_group": "P6_3/mmc", "property": "magnetic ground state among collinear orders", "method": {"name": "r²SCAN+rVV10", "program": "dft", "known_error": "On metals with no moment on V to Ni or in an f shell in our tests, it told rightly whether a magnet has a net moment or is an antiferromagnet in 4 of 7, gave moments to 7 of 18 that have no magnetic order, and made weak magnets' moments several times too large. Its competing phases and elements may have used any of our builds. Put on one zero, their energies agreed within 0.13 meV per atom in nine of ten, but about one magnetic run in fifty ended in another state."}, "notes": ["The moments are spins alone, and a site's is that within a sphere whose radius is about 0.4 of its atom's shortest bond.", "r²SCAN+rVV10 can give a metal moments that are too large, or that the real one lacks, and can choose the wrong order."], "caution": "Some of these results are doubtful; see the notes after them.", "structure": {"cell": {"a": 3.476, "c": 12.816}, "sites": [["Nb", "2b", 0, 1, 0.25], ["Se", "4f", "-1/3", "1/3", 0.1201]], "relaxed_in": "r²SCAN+rVV10", "starting_structure": "a calculated one from the Alexandria database"}, "values": {"magnetic_order": "ferromagnetic", "kind_of_order_is_decided_in_this_method": false, "net_moment_μB_per_formula_unit": 0.86, "magnetisation_T": 0.15, "site_moments_μB": {"Nb": 0.53}, "spin_polarisation_at_fermi_level_percent": -62, "list_of_orders_from_another_structure_or_filling": [{"order": "parallel spins (0.4 μB on Nb)", "energy_meV_per_magnetic_atom": 0}, {"order": "spins opposed in none of the Nb–Nb pairs at 3.47 Å, none at 6.01 Å and half at 6.73 Å", "energy_meV_per_magnetic_atom": 1.5}, {"order": "spins opposed in none of the Nb–Nb pairs at 3.47 Å, none at 6.01 Å and all at 6.73 Å", "energy_meV_per_magnetic_atom": 2.0}, {"order": "spins opposed in none of the Nb–Nb pairs at 3.47 Å, all at 6.01 Å and none at 6.73 Å (0.4 μB on only half of the Nb)", "energy_meV_per_magnetic_atom": 4.1}]}, "ground_state": {"method": "r²SCAN+rVV10", "program": "dft", "energy_above_hull_meV_per_atom": 0}, "notes_on_the_results": {"notes": ["By their coarse meshes of k-points, the list's energies can be several meV off.", "The runs in the list of orders had another structure, spin state or filling of the orbitals than the ground state, so their energies don't measure the coupling of its spins.", "The polarisation is averaged over about 0.1 eV, and is negative since it favours the minority spin.", "The magnetic order is undecided, since the lowest states are too close to rank with confidence. One of them has opposed spins and no net moment, and the values are for another.", "This is the lowest state found from 20 collinear starts. The list's distances and energies, per Nb, are from rougher runs with fewer k-points, on one structure from earlier in the search, far from the final one. With the two compared states relaxed and with the full k-points, the best other state (spins opposed in 1/3 of the pairs at 3.47 Å, 2/3 at 6.01 Å and 1/6 at 6.73 Å) lies 3.0 meV per Nb higher.", "Parallel spins gain 89 meV per Nb by a distortion that changes the crystal's symmetry, to which an opposed order led, and the comparison allows for that."]}}